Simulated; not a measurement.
{"formula": "Hf2Ge0.75Ga0.25", "space_group": "I4/mcm", "property": "random alloy", "of": {"alloy": "Hf2Ge1-xGax", "x": 0.25}, "method": {"name": "r²SCAN on a special quasirandom cell of 60 atoms, at 0 K and without the entropy of mixing", "program": "The DFT code, and icet 4.0 for the arrangement", "known_error": "We have no test on such alloys, and in our tests on eight alloys of two metals, the mixing energy missed the measured or fitted one by 17 meV per atom on average, and by 48 in Cu–Au."}, "notes": ["Neither end member was found to have moments, and the cell was calculated without spin.", "The distances are means over each shared site's 10 nearest atoms.", "The formation energy is relative to hcp Hf, α-Ga and diamond Ge."], "values": {"mixing_energy_meV_per_atom": -8.9, "interaction_parameter_eV_per_shared_site": -0.142, "formation_energy_eV_per_atom": -0.664, "density_g_per_cm3": 12.31, "volume_Å3_per_atom": 19.29, "volume_above_vegards_law_percent": 0.0, "mean_nearest_neighbour_distances_Å": {"Hf–Ge": 2.83, "Hf–Ga": 2.84, "Ge–Ge": 2.65, "Ge–Ga": 2.62, "Ga–Ga": 2.59}}, "structure": {"cell": {"a": 6.626, "c": 5.272}, "sites": [["Hf", "8h", 0.1548, 0.6548, 0], [{"Ge": 0.75, "Ga": 0.25}, "4a", 0, 0, 0.25]], "relaxed_in": "r²SCAN", "starting_structure": "one between the relaxed Hf2Ge and Hf2Ga, both begun in the structure of Hf2Ge, which is a calculated one from the Materials Project"}, "ground_state": {"method": "r²SCAN", "program": "dft", "energy_above_hull_meV_per_atom": 0}, "notes_on_the_results": {"notes": ["Among measured and predicted phases the hull is of Hf2Ge (I4/mcm) and Hf4GaGe (I422), and lies 7 meV per atom below the end members in this structure, from which the mixing energy is taken. The alloy lies below that hull.", "The mixing energy takes the end members on the cell's own k-points, and would be −9.9 meV per atom with them on their usual meshes. In our tests on small cells of metals, the k-points left errors of up to 4 meV per atom in the mixing energy.", "The structure is the supercell's average, in Hf2Ge's symmetry, and the atoms lie up to 0.04 Å from its sites. A learned potential took the relaxation's first steps, and DFT finished it."]}, "run_times": {"this_property": ["r²SCAN single point, 5 runs (6 atoms): from 4 s (96 k-points, spin-polarised) to 35 s (768 k-points) on 4 vCPUs, summing to 60 s.", "r²SCAN relaxation (6 atoms, 7×7×7 k-mesh, 5 steps): 7 s on 4 vCPUs (Intel Xeon 6975P-C).", "r²SCAN relaxation (6 atoms, 768 k-points, 4 steps): 7 s on 16 vCPUs (AMD EPYC).", "r²SCAN single point with band energies (6 atoms, 360 k-points, bands at 216 k-points): 22 s on 4 vCPUs (Intel Xeon Platinum 8259CL).", "r²SCAN single point with density of states (6 atoms, 6×6×6 k-mesh, 12×12×12 k-mesh for the density of states): 20 s on 4 vCPUs (Intel Xeon Platinum 8488C).", "r²SCAN+SOC single point with density of states (6 atoms, 6×6×6 k-mesh, 12×12×12 k-mesh for the density of states): 34 s on 4 vCPUs (AMD EPYC).", "The learned potential PET-MAD, first guess at the structure, which DFT may not use (6 atoms): 15 s on 4 vCPUs (AMD EPYC).", "r²SCAN single point, 18 runs: from 5 s (6 atoms, 256 k-points, light settings) to 50 s (6 atoms, 1,000 k-points) on 4 vCPUs (AMD EPYC), summing to 5.4 min.", "r²SCAN single point (60 atoms, 100 k-points): 6.6 min on 16 vCPUs (AMD EPYC).", "r²SCAN relaxation (6 atoms, 7×7×7 k-mesh, 4 steps): 12 s on 4 vCPUs (AMD EPYC).", "r²SCAN relaxation, 2 runs: 9 s (6 atoms, 768 k-points, 5 steps) and 5.5 min (60 atoms, 48 k-points, 4 steps) on 16 vCPUs (AMD EPYC).", "r²SCAN single point with band energies (6 atoms, 360 k-points, bands at 216 k-points): 15 s on 4 vCPUs (AMD EPYC).", "The learned potential PET-MAD, relaxations of the shaken end members, with the choice of their supercell (60 atoms): 31 s on 4 vCPUs (AMD EPYC).", "icet and the learned potential PET-MAD, search for a special quasirandom structure, and its relaxation to start DFT from (60 atoms): 33 s on 4 vCPUs (AMD EPYC).", "Together these used 3.9 vCPU-hours.", "Of these, the runs added for a random alloy's supercell (methods run: r²SCAN, a learned potential) used 3.9 vCPU-hours.", "A calculation may also rest on runs that weren't added for it.", "Its runs, timed or not, include those on its pure end members."]}}